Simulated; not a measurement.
{"formula": "C20H13ClO2S", "space_group": "P-1", "property": "relaxed structure and formation energy", "method": {"name": "r²SCAN+rVV10", "program": "dft", "known_error": "On molecular and organic crystals with hydrogen in our tests, none with a Hubbard U, it put 14 formation energies 0.1 eV per atom below their measured enthalpies, and made volumes 5% too small, on average. Its competing phases and elements may have used any of our builds. Put on one zero, their energies agreed within 0.13 meV per atom in nine of ten, but about one magnetic run in fifty ended in another state."}, "notes": ["The hull is built from a list of measured and predicted phases of these elements, in the same method. Most of those were relaxed by a learned potential and then loosely by DFT, which in a few left the potential's cell as it was.", "The formation energy leaves out zero-point energy, which matters with so much hydrogen.", "The cohesive energy is relative to free atoms, and not to free molecules.", "An organic compound can lie far above the hull and still keep, since its bonds change only over high barriers.", "The groups are judged by their atoms' distances, and leave out bonds to metals.", "A label such as C1 counts that element's sites, in the structure's order.", "The formation energy is relative to graphite, H₂ molecules, O₂ molecules, orthorhombic S₈ and Cl₂ molecules.", "Our list of phases has no other structure of this formula, so none was compared.", "In a crystal of molecules, the gap in r²SCAN+rVV10 was typically 35 to 45% narrower than by G₀W₀ in our tests."], "values": {"formation_energy_eV_per_atom": -0.043, "energy_above_hull_meV_per_atom": 246, "cohesive_energy_eV_per_atom": 5.3, "band_gap_eV": 2.71, "gap_is_direct": false, "least_direct_gap_eV": 2.76, "density_g_per_cm3": 1.55, "volume_Å3_per_atom": 10.21, "magnetic_order": "none", "covalent_groups_of_non_metals_per_formula_unit": {"C20H13ClO2S": 1}, "dimensions_of_bonding": 0, "is_polar": false, "nearest_neighbours_Å": {"C–H": 1.08, "C–O": 1.36, "C–C": 1.38, "O–S": 1.49, "C–Cl": 1.74}, "neighbours": {"C1, C5, C8, C10, C11, C12, C13, C14, C15, C16, C17, C19 and C20": "1 H at 1.08 to 1.09 Å and 2 C at 1.38 to 1.40 Å (C–C–C 117 to 121°)", "C2 and C6": "1 O at 1.36 to 1.37 Å and 2 C at 1.38 to 1.45 Å", "C3 and C4": "2 C at 1.38 to 1.43 Å (107 to 122° apart) and 1 S at 1.77 to 1.80 Å", "C7 and C9": "3 C at 1.40 to 1.45 Å", "C18": "2 C at 1.39 and 1.40 Å (123° apart) and 1 Cl at 1.74 Å", "H1, H2, H3, H4, H5, H6, H7, H8, H9, H10, H11, H12 and H13": "1 C at 1.08 to 1.09 Å", "O1": "2 C at 1.36 and 1.37 Å (108° apart)", "O2": "1 S at 1.49 Å", "S": "1 O at 1.49 Å and 2 C at 1.77 and 1.80 Å", "Cl": "1 C at 1.74 Å"}, "lowest_mixture_of_other_formulas": [{"formula": "C", "share_of_atoms": 0.486}, {"formula": "CH4", "space_group": "I-43m", "share_of_atoms": 0.27, "formation_energy_eV_per_atom": -0.258, "structure_is_from": "the Materials Project"}, {"formula": "(H3O)Cl·2H2O", "space_group": "Cc", "share_of_atoms": 0.149, "formation_energy_eV_per_atom": -1.036, "structure_is_from": "the Materials Project"}, {"formula": "(H3O)Cl", "space_group": "R3m", "share_of_atoms": 0.068, "formation_energy_eV_per_atom": -0.969, "structure_is_from": "the Materials Project"}, {"formula": "S", "share_of_atoms": 0.027}], "energy_above_that_mixture_meV_per_atom": 246}, "structure": {"cell": {"a": 8.154, "b": 9.145, "c": 11.118, "alpha": 74.53, "beta": 84.31, "gamma": 70.95}, "sites": [["C", "2i", -0.009, 0.4919, 0.1948], ["C", "2i", 0.0268, 0.0554, 0.6896], ["C", "2i", 0.0575, 0.4301, 0.7099], ["C", "2i", 0.0737, 0.805, 0.2804], ["C", "2i", 0.1375, 0.5326, 0.8636], ["C", "2i", 0.1087, 0.0161, 0.1338], ["C", "2i", 0.1476, 0.0171, 0.5894], ["C", "2i", 0.162, 0.1347, 0.4822], ["C", "2i", 0.1617, 0.8488, 0.1649], ["C", "2i", 0.17, 0.1069, 0.0306], ["C", "2i", 0.229, 0.3815, 0.6686], ["C", "2i", 0.2522, 0.8587, 0.5984], ["C", "2i", 0.2793, 0.0955, 0.3882], ["C", "2i", 0.3098, 0.481, 0.8257], ["C", "2i", 0.2785, 0.7666, 0.0862], ["C", "2i", 0.2887, 0.0249, 0.954], ["C", "2i", 0.3558, 0.407, 0.7275], ["C", "2i", 0.3394, 0.8581, 0.9824], ["C", "2i", 0.3697, 0.8202, 0.5039], ["C", "2i", 0.3842, 0.9387, 0.3985], ["H", "2i", 0.0793, 0.2571, 0.4707], ["H", "2i", 0.1039, 0.5934, 0.9382], ["H", "2i", 0.1268, 0.4511, 0.1682], ["H", "2i", 0.1304, 0.2359, 1.0097], ["H", "2i", 0.2628, 0.3251, 0.5913], ["H", "2i", 0.2418, 0.7664, 0.6801], ["H", "2i", 0.289, 0.1886, 0.3068], ["H", "2i", 0.3211, 0.6378, 0.1067], ["H", "2i", 0.3427, 0.0899, 0.8726], ["H", "2i", 0.4078, 0.5028, 0.8707], ["H", "2i", 0.4517, 0.6973, 0.5148], ["H", "2i", 0.477, 0.91, 0.3247], ["H", "2i", 0.49, 0.373, 0.6962], ["O", "2i", -0.0072, 0.0733, 0.22], ["O", "2i", 0.2772, 0.5069, 0.3295], ["S", "2i", 0.1042, 0.605, 0.3674], ["Cl", "2i", 0.5119, 0.2375, 0.1175]], "relaxed_in": "r²SCAN+rVV10", "before_relaxation": {"source": "a measured one from the Crystallography Open Database", "space_group": "P-1", "cell": {"a": 8.273, "b": 9.411, "c": 11.381, "alpha": 73.36, "beta": 81.63, "gamma": 70.76}, "sites": [["C", "2i", 0.0052, 0.491, 0.2008], ["C", "2i", 0.0147, 0.0635, 0.7007], ["C", "2i", 0.0467, 0.4295, 0.7084], ["C", "2i", 0.0863, 0.8, 0.2741], ["C", "2i", 0.1174, 0.5381, 0.8519], ["C", "2i", 0.1246, 0.0006, 0.1205], ["C", "2i", 0.1377, 0.0214, 0.6011], ["C", "2i", 0.142, 0.1269, 0.4869], ["C", "2i", 0.1787, 0.8382, 0.1573], ["C", "2i", 0.186, 0.0857, 0.013], ["C", "2i", 0.2181, 0.3827, 0.6675], ["C", "2i", 0.2538, 0.872, 0.6185], ["C", "2i", 0.2598, 0.0833, 0.3944], ["C", "2i", 0.2873, 0.4899, 0.8135], ["C", "2i", 0.2989, 0.7542, 0.0833], ["C", "2i", 0.3064, 0.0023, 0.941], ["C", "2i", 0.3385, 0.4132, 0.7209], ["C", "2i", 0.361, 0.8395, 0.9766], ["C", "2i", 0.3707, 0.8294, 0.5257], ["C", "2i", 0.3742, 0.9356, 0.4132], ["H", "2i", 0.0653, 0.227, 0.473], ["H", "2i", 0.0844, 0.5906, 0.9135], ["H", "2i", 0.1205, 0.4578, 0.1756], ["H", "2i", 0.1476, 0.1939, 0.9906], ["H", "2i", 0.2512, 0.3316, 0.605], ["H", "2i", 0.2523, 0.7999, 0.6938], ["H", "2i", 0.2618, 0.1545, 0.3186], ["H", "2i", 0.3357, 0.646, 0.1047], ["H", "2i", 0.3517, 0.0545, 0.8683], ["H", "2i", 0.3687, 0.509, 0.8502], ["H", "2i", 0.4473, 0.7293, 0.5388], ["H", "2i", 0.4533, 0.9073, 0.3506], ["H", "2i", 0.4536, 0.3823, 0.6947], ["O", "2i", 0.0059, 0.0611, 0.2048], ["O", "2i", 0.2802, 0.5089, 0.331], ["S", "2i", 0.1076, 0.6073, 0.3653], ["Cl", "2i", 0.4837, 0.2609, 0.1169]]}}, "measured": ["Measured at an unlisted temperature: a = 8.273 Å, b = 9.411 Å, c = 11.381 Å, α = 73.36°, β = 81.63° and γ = 70.76° (Choi et al., Acta Crystallographica E, 2009; COD 2222823). The relaxed volume is 5.6% smaller. In the measured cell, the relaxed fractional coordinates put the farthest atom 0.48 Å from its measured place."], "notes_on_the_results": {"notes": ["DFT reaches this structure both by itself and after a learned potential has taken the relaxation's first steps. No distortion of lower symmetry was looked for, except any that an order of spins or orbitals brings, so the crystal may be unstable against one.", "Its volume ends 6% smaller than in the measured structure from which it began. The calculation leaves out thermal and zero-point expansion.", "The strongest bonds, judged by their lengths, form separate C₂₀H₁₃O₂SCl groups, and the shortest contact between those is H–H at 2.16 Å. Between atoms other than H it is C–O at 3.22 Å.", "No moments survive from a start with parallel spins.", "The band gap is indirect, from a point near k = (0.35, −0.02, 0.04) to a point near k = (0, 0.27, 0.49). The least direct gap lies at a point near k = (0.32, 0.02, −0.03). Here k is in the reciprocal axes of the conventional cell."]}, "run_times": {"relaxation_and_ground_state": ["The learned potential PET-MAD, first guess at the structure, which DFT may not use (74 atoms): 75 s on 4 vCPUs (AMD EPYC).", "r²SCAN+rVV10 single point, 2 runs (74 atoms, 12 k-points, spin-polarised): 32 to 40 s each on 16 vCPUs (Intel Xeon).", "r²SCAN+rVV10 relaxation, 5 runs (74 atoms): from 21 s (18 k-points, 2 steps) to 53 s (12 k-points, 18 steps) on 16 vCPUs, summing to 3.4 min.", "r²SCAN+rVV10 single point with band energies, 3 runs (74 atoms, 18 k-points): from 19 s (bands at 30 k-points) to 84 s (bands at 96 k-points) on 16 vCPUs, summing to 2.3 min.", "Together these used 1.9 vCPU-hours."]}}